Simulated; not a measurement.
{"molecule": "GeH3(NHtBu)", "what": "The cross section and rate for the ionisation of (tert-butylamino)germane by electrons, with its polarisability, in the gas", "formula": "C4H13GeN", "ligands": {"NHtBu": "tert-butylamido"}, "about": "Each species is calculated as one molecule in vacuum, in its lowest form found. Molecules are chosen to fill series, and some have never been made.", "series": ["The ions of MH3(NHtBu), in the gas", "The ions of Ge(NHtBu)X3, in the gas", "The ions of GeH3X, in the gas"], "method": {"structure": "The lowest form found of the neutral, a singlet, from starts that the learned potential OrbMol-v2 proposed. It was relaxed in ωB97X-D3(BJ), in PySCF.", "cross_section": "The binary-encounter-Bethe (BEB) model of Kim and Rudd (Phys. Rev. A 50, 3954), a formula with no fitted constant, on the binding and kinetic energies of Hartree–Fock orbitals from PySCF 2.15.1. Those are in def2-TZVP. The level with the largest share (98%) of the orbital that ωB97X-D3(BJ)'s ion lacks is moved to ωB97M-V's vertical ionisation energy, as is any that lies above that, and the others keep Hartree–Fock's energies, which are often too deep. The rates depend strongly on those levels, so they're rougher than the peak. It's the total over all the ions that a collision gives, but leaves out excitation followed by autoionisation. Orbitals of like energies are listed together. Atoms beyond Ne have that basis uncontracted, and SBKJC core potentials, after Huo and Kim (Chem. Phys. Lett. 319, 576). Ionisation from those cores is left out.", "on_G₀W₀'s_levels": "The same sum, on ωB97X-D3(BJ)'s orbitals in that basis, with their binding energies from PySCF's G₀W₀ (density-fitted, by analytic continuation), and with no level moved. Each estimates a band of the photoelectron spectrum, without spin–orbit coupling, though beyond about 20 eV a real band often breaks up into satellites. Levels that DFT puts deeper than 40 eV only keep DFT's energies, and are marked so. A level's make-up is Löwdin's, in the free atoms' orbitals.", "dipole_and_polarisability": "ωB97M-V without its VV10 term, in PySCF, with all electrons in x2c-TZVPPall and diffuse functions. The polarisability is the electronic part alone, from the dipole in small static fields."}, "checks_against_measurements": ["On 13 measured peak cross sections of main-group molecules (etchants, CO2 and halides of Si, Ga, Ge and Sn), BEB on Hartree–Fock's levels is off by a mean of 1.54 Å² (20.6%), and it misses the limits that were set beforehand (20% in values, 50% in their differences, and 85% of those with the right sign). Its mean signed error is -9.8%, and its largest is 3.71 Å². Its differences between related molecules are 38% off, and 10 of the 11 that are clearly not zero have the right sign. On those 13, BEB on G₀W₀'s levels is off by 22.7%, and misses the limits too. On 7 more (alcohols, oxides of nitrogen and C2H2), which are too few to judge, the two are off by 12.5% and 20.6%, or 16.1% and 19.5% with a rough value for SiMe4.", "The rates, and the cross sections away from the peak, aren't checked.", "On 240 measured photoelectron bands up to 20 eV, of 50 small closed-shell molecules with no metal (matched in order), G₀W₀ is off by a mean of 0.24 eV (1.6%) and at most 1.0 eV, which passes the limit of 3% that was set beforehand. On 58 measured first bands of closed shells, many with heavy atoms, G₀W₀ is off by a mean of 0.15 eV (1.3%) and at most 0.5 eV, which passes the limit of 3% that was set beforehand. Radicals' aren't checked.", "On 16 measured polarisabilities (of hydrides, halides, three metallocenes and OsO4), ωB97M-V is off by a mean of 0.31 Å³ (3.6%), which passes the limit of 6% that was set beforehand, as do its trends. It had no case like this one, so this counts as unchecked."], "vertical_ionisation_energy_eV": {"ωB97M-V": 8.57, "PBE0-D3(BJ)": 8.37, "r²SCAN-D4": 8.28, "B2GP-PLYP-D3(BJ)": 8.56, "CCSD(T)": 8.64}, "Hartree–Fock_orbitals_[binding_eV,kinetic_eV,electrons]": [[9.9, 40.8, 2, "moved to the ionisation energy"], [12.2, 33.3, 2], [12.5, 19.7, 2], [12.7, 22.0, 2], [13.1, 30.2, 2], [13.5, 30.3, 2], [13.9, 28.2, 2], [14.2, 31.2, 2], [14.8, 26.5, 2], [15.2, 26.7, 2], [16.4, 26.1, 4], [17.4, 28.7, 2], [19.5, 23.3, 2], [20.8, 28.9, 2], [25.4, 34.5, 4], [27.8, 40.3, 2], [32.1, 42.6, 2], [305.5, 435.9, 8], [422.6, 601.9, 2]], "BEB_cross_section_Å²": {"10 eV": 0.236, "12 eV": 0.565, "15 eV": 2.01, "20 eV": 5.85, "30 eV": 11.6, "50 eV": 16.2, "70 eV": 17.2, "100 eV": 16.6, "200 eV": 13.0, "500 eV": 7.56, "1000 eV": 4.56}, "its_peak": {"eV": 72, "Å²": 17.2}, "BEB_rate_coefficient_for_Maxwellian_electrons_m³_per_s": {"kT = 2 eV": {"value": 4e-16, "with_the_methods'_highest_and_lowest_ionisation_energies": [3.9e-16, 4.6e-16]}, "kT = 3 eV": {"value": 3.1e-15, "with_the_methods'_highest_and_lowest_ionisation_energies": [3.1e-15, 3.4e-15]}, "kT = 5 eV": {"value": 2.1e-14, "with_the_methods'_highest_and_lowest_ionisation_energies": [2.1e-14, 2.2e-14]}, "kT = 10 eV": {"value": 1.1e-13, "with_the_methods'_highest_and_lowest_ionisation_energies": [1.1e-13, 1.2e-13]}}, "on_G₀W₀'s_levels": {"G₀W₀_levels_[binding_eV,kinetic_eV,electrons,make-up]": [[8.9, 42.3, 2, "71% N 2p"], [11.5, 35.1, 2, "52% C 2p, 23% H 1s"], [11.9, 21.7, 2, "48% H 1s, 29% Ge 4p"], [12.1, 25.6, 2, "41% C 2p, 39% H 1s"], [12.3, 26.0, 2, "38% H 1s, 33% C 2p"], [12.7, 29.5, 2, "35% C 2p, 33% H 1s"], [13.2, 28.9, 2, "56% C 2p, 42% H 1s"], [13.3, 32.3, 2, "46% C 2p, 36% H 1s"], [14.0, 26.9, 2, "57% C 2p, 34% H 1s"], [14.3, 27.2, 2, "44% C 2p, 32% H 1s"], [15.3, 26.8, 4, "60% C 2p, 26% H 1s"], [16.1, 29.2, 2, "52% C 2p, 23% H 1s"], [17.9, 29.8, 2, "32% H 1s, 20% N 2p"], [18.9, 23.5, 2, "29% H 1s, 29% Ge 4s"], [22.4, 35.2, 4, "46% C 2s, 32% H 1s"], [24.2, 41.1, 2, "34% C 2s, 21% N 2s"], [27.4, 42.9, 2, "34% N 2s, 33% C 2s"], [279.6, 435.5, 8, "99% C 1s", "DFT's"], [391.4, 601.4, 2, "100% N 1s", "DFT's"]], "BEB_cross_section_Å²": {"10 eV": 0.168, "12 eV": 0.519, "15 eV": 2.55, "20 eV": 6.97, "30 eV": 13.3, "50 eV": 18.1, "70 eV": 18.9, "100 eV": 18.2, "200 eV": 14.2, "500 eV": 8.16, "1000 eV": 4.91}, "its_peak": {"eV": 70, "Å²": 18.9}, "BEB_rate_coefficient_for_Maxwellian_electrons_m³_per_s": {"kT = 2 eV": 4.3e-16, "kT = 3 eV": 3.6e-15, "kT = 5 eV": 2.5e-14, "kT = 10 eV": 1.3e-13}, "agreement": "Its first level, at 8.87 eV, is 3% above ωB97M-V's vertical ionisation energy. Its peak is 10% above that on Hartree–Fock's levels, and its rate at kT = 3 eV is 15% above theirs."}, "in_ωB97M-V": {"dipole_moment_D": 0.87, "mean_polarisability_Å³": 13.6}, "atoms_in_ωB97X-D3(BJ)_Å": "Ge 0.000 0.000 0.000; H -1.083 -0.949 0.539; H 1.395 -0.543 0.388; H -0.073 0.077 -1.533; C 1.676 2.514 1.816; C 0.591 2.746 0.751; C 1.237 2.858 -0.633; C -0.175 4.037 1.066; N -0.385 1.644 0.724; H 2.229 1.583 1.615; H 2.402 3.344 1.839; H 1.222 2.432 2.817; H 1.836 1.964 -0.873; H 1.914 3.725 -0.675; H 0.466 2.976 -1.411; H -0.943 4.223 0.301; H 0.505 4.903 1.106; H -0.679 3.959 2.044; H -0.866 1.564 1.611", "run_times": ["ωB97X-D3(BJ) relaxations of a neutral species, with its vibrations, and its single points in four functionals and with spin–orbit coupling, and its ions at that structure, its Hartree–Fock orbitals and its dipole in small fields, in PySCF (19 atoms): 538 s on 8 vCPUs (AMD EPYC).", "ωB97X-D3(BJ) single points of a neutral and its cation, with the neutral's Hartree–Fock orbitals and G0W0 levels, in PySCF (19 atoms): 85 s on 8 vCPUs (AMD EPYC)."]}